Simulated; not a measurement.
{"formula": "KZrVF7", "space_group": "Pnna", "property": "effective masses", "method": {"name": "r²SCAN+U without spin–orbit coupling or phonons, as the bare bands' conductivity masses, averaged over each edge's carriers at 300 K", "program": "The DFT code and BoltzTraP2 26.3.1"}, "notes": ["A carrier's mass is the harmonic mean over directions.", "The distance to the next band is the least at one k-point, among the states within 0.1 eV of the edge.", "A density-of-states mass is that of one band with both spins which would hold as many carriers.", "The moments are held in their order, which a real crystal may have lost at 300 K. Another order, even of nearly the same energy, can halve or double a heavy mass.", "Values are capped at 50 mₑ. A heavier mass is only rough, and the interpolation's noise can make it far too light.", "These masses can depend strongly on the U, and with the same U two codes differed by a quarter in one of our tests. Real carriers in such a crystal may hop as small polarons, which are left out.", "The remaining notes are on the crystal's structure and ground state.", "In our tests on five chlorides and bromides, the gap in r²SCAN with a U was up to 1.5 eV too narrow. We have tested no fluoride, whose gap may be several eV too narrow.", "r²SCAN+U can choose the wrong magnetic order, or give one to a crystal that really has none."], "caution": "Some of these results are doubtful; see the notes after them.", "values": {"electron_mass_mₑ": 16, "electron_masses_by_direction_mₑ": {"along b": 5.9, "along c": "over 50", "along a": "over 50"}, "electron_density_of_states_mass_mₑ": 12, "effective_density_of_conduction_states_at_300_K_per_cm3": 1e+21, "conduction_bottom_at": "Γ", "distance_to_the_next_conduction_band_of_its_spin_eV": 0.0, "distance_to_the_conduction_bottom_of_the_other_spin_eV": 0.05, "hole_mass_mₑ": "over 50", "hole_masses_by_direction_mₑ": {"along b": "over 50", "along c": "over 50", "along a": "over 50"}, "hole_density_of_states_mass_mₑ": 40, "effective_density_of_valence_states_at_300_K_per_cm3": 6.4e+21, "valence_top_at": "Γ", "distance_to_the_next_valence_band_of_its_spin_eV": 0.0, "distance_to_the_valence_top_of_the_other_spin_eV": "over 3"}, "structure": {"cell": {"a": 11.156, "b": 7.847, "c": 6.413}, "sites": [["K", "4c", 0.25, 0, 0.2291], ["Zr", "4d", 0.594, 0.25, 0.25], ["V", "4d", 0.9028, 0.25, 0.25], ["F", "4d", 0.4149, 0.25, 0.25], ["F", "8e", 0.0444, 0.1846, 0.446], ["F", "8e", 0.1042, 0.0035, 0.8478], ["F", "8e", 0.251, 0.2049, 0.5689]], "relaxed_in": "r²SCAN+U (U = 1 eV on V)", "starting_structure": "a measured one from the Crystallography Open Database"}, "ground_state": {"method": "r²SCAN+U", "program": "dft", "energy_above_hull_meV_per_atom": 7, "magnetic_order": "ferromagnetic", "kind_of_order_is_decided_in_this_method": false}, "notes_on_the_results": {"notes": ["Electrons, whose edge lies at Γ: 5.88 mₑ along b, 88 along c and 310 along a, with a harmonic mean of 16.3. Their density-of-states mass, that of one band with both spins which would hold as many carriers as all their valleys do, is 11.9 mₑ. At the edge's own wavevector, the next band of its spin lies 0.02 eV higher. Among the states within 0.1 eV of the edge, that vertical distance falls to zero. The other spin's edge lies about 0.05 eV higher.", "Holes, whose edge lies at Γ: 83 mₑ along b, 190 along c and 230 along a, with a harmonic mean of 140. Their density-of-states mass, that of one band with both spins which would hold as many carriers as all their valleys do, is 40.1 mₑ. At the edge's own wavevector, the next band of its spin lies 0.01 eV lower. Among the states within 0.1 eV of the edge, that vertical distance falls to zero. The other spin's edge lies about 4.36 eV lower.", "A check of the slopes at some points suggests that the interpolation makes the holes about 9% too heavy.", "The remaining notes are on the crystal's structure and ground state.", "The magnetic order is undecided, since the lowest states are too close to rank with confidence."], "on_the_method": {"known_error": "We have no test on magnets or on bands as narrow as its electrons' and holes', whose masses depend strongly on the functional and the U, and whose real carriers often hop as small polarons."}}, "run_times": {"this_property": ["r²SCAN+U single point with band energies, 6 runs (40 atoms, 72 k-points, spin-polarised): from 28 s (bands at 1 k-point) to 2.8 min (bands at 320 k-points) on 16 vCPUs (AMD EPYC), summing to 9.8 min.", "BoltzTraP2, band interpolation and Boltzmann transport (40 atoms, 28 bands, 130 irreducible k-points): 7 s on 4 vCPUs (AMD EPYC).", "Together these used 2.6 vCPU-hours."]}}